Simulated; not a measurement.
{"title": "Electromigration barriers: the Au adatom on AuAl2(100)", "crystal": {"formula": "AuAl2", "structure": "fluorite", "space group": "Fm-3m (225)", "r²SCAN conventional cell's edges in Å, and its angles": [6.012, 6.012, 6.012, 90.0, 90.0, 90.0]}, "face": "An ideal cut, bare and relaxed, with no search for a reconstruction or segregation. It has Au outermost. Of this plane's 2 ideal cuts it's the lowest in r²SCAN, at the exact composition. Those cuts are all between whole layers. A face with only part of its top layer wasn't among them, and can be lower.", "method": "Plane-wave PAW DFT, in a periodic slab of 80 atoms, 8.8 Å thick, with its lowest layers held, about 15 Å of vacuum and a dipole correction, at the perfect crystal's lattice at 0 K, with no spin–orbit coupling or zero-point energy. The learned potential PET-MAD proposed the starting structures, and gives none of the values. Structures and vibrations are r²SCAN's, without spin, with 0.25 eV of Gaussian smearing and k-points about 0.26 Å⁻¹ apart. Energies are single points on an interpolated mesh that is twice as fine, extrapolated from 0.15 eV of smearing to none, each with a search for lower electronic and magnetic states at 0.26 Å⁻¹. PBEsol and RPBE take those structures, scaled to their own volumes of the crystal. The smooth cutoff's middle is 420 eV in r²SCAN and 360 eV in the others. The vibrations of form 2 were run separately, in 1 minute on an H100, and aren't among its listed runs.", "lab_check": "This method missed its lab check. The main method differed from 11 measured barriers of a metal's own adatom, on faces of Al, Cu, Ir, Rh and W, by 22% on average (9 too high), and gave no value for 1 more. Our limit for passing is 20%. Vacancies, formation energies and compounds' faces are unchecked.", "our_tests": "In r²SCAN, on pure metals, larger slabs moved 47 defects' easiest barriers on average by 5% of their mean size (0.29 eV at most, and 8 by over 10%), their formation energies by 10% (0.22 eV, and 22), and 39 activation energies by 4% (0.28 eV, and 7). Denser k-points moved barriers and activation energies by under 1% on average, and δD's prefactor by up to twofold. Compounds' faces weren't tested so. A search can miss a lower form or route. ", "about": "As this defect travels it carries 1 Au atom with it. A migration barrier is the highest saddle of the lowest route found on which the defect advances without end, over the lowest form that has the same atoms, which needn't lie on that route. How much it carries depends on its number too, so the activation energy adds its formation energy, with atoms taken from or given to the bulk. That is an effective energy at 300 °C, with the chemical potentials that the bulk's single defects set at the exact composition. δD is its number per area in equilibrium, with its vibrations' entropy, times its diffusion coefficient and an atom's volume, on a terrace with no steps or thermal expansion. Neither δD nor the activation energy is given where it forms for under 0.15 eV in this slab, since a face with so cheap a defect wouldn't stay as it was cut. Rates are from classical harmonic transition-state theory, with the forms in equilibrium with each other, and are poor for barriers under about 0.15 eV. All methods use r²SCAN's vibrations of all the free atoms, in which any mode under 0.5 THz counts as that, but for a saddle's unstable one. Diffusion is that of a walk on the listed hops. A hop with no prefactor of its own takes that of r²SCAN's limiting one, and a form with no vibrations of its own takes the entropy of r²SCAN's lowest. The walk's count of parallel paths can be threefold off. The temperatures stand for a working chip, an accelerated test and the hottest step in making its wiring, at zero pressure. The current's force isn't calculated here. Lengths are in Å, volumes in Å³, charges in e and moments in μB. Bader charges are rough, and are left out where the program found their basins unstable. In r²SCAN the Au adatom on (100) rests at 0 K as Al vacancy, Al adatom and Au adatom, which is 0.13 eV lower, and its barrier counts from there.", "search": {"about": "The potential tried the extra atom's hops, alone and in exchange with a neighbour. The defect could have at most two further misplaced atoms or empty sites, within about 5 Å, and no deeper than 1.6 Å. That width left out its displaced neighbours. It sought no saddle over 7 eV. r²SCAN screened the likely hops by single points, and refined the lowest routes by climbing-image elastic bands.", "on the potential": {"forms": 6, "elastic bands": 66}, "in r²SCAN": {"single points": 14, "relaxations": 3, "elastic bands": 2}}, "effective formation energy of its lowest form, eV": {"PBEsol": -0.1, "RPBE": -0.02}, "supercell": [[8.5024, -8.5024, 0.0], [8.5024, 8.5024, 0.0], [0.0, 0.0, 24.0]], "top layers of the clean face, in r²SCAN": {"Al": {"mean Bader charge": 1.89}, "Au": {"mean Bader charge": -1.9}}, "forms, with energies over each method's lowest": [{"form": 1, "energy, eV": {"r²SCAN": 0.0, "PBEsol": 0.0, "RPBE": 0.0}, "in r²SCAN": {"parts": [{"part": "Al vacancy", "site's depth under the top": 1.3, "neighbours": {"Au": "2 at 1.94, 1 at 2.67, 1 at 2.77", "Al": "2 at 2.95, 3 at 2.99"}, "neighbours in the perfect cell": {"Au": "2 at 2.51, 2 at 2.61", "Al": "5 at 3.01"}, "neighbours' mean Bader charges": {"Au": -2.53, "Al": 1.93}}, {"part": "Al adatom", "height over the top": 0.27, "straight beneath": "Au, 3.2 down", "neighbours": {"Au": "2 at 2.65, 2 at 2.81, 1 at 3.17", "Al": "3 at 2.78"}, "Bader charge": 1.25}, {"part": "Au adatom", "height over the top": 0.25, "straight beneath": "Au, 3.2 down", "neighbours": {"Al": "1 at 2.61, 2 at 2.67", "Au": "2 at 2.82, 2 at 2.89, 1 at 3.24"}, "Bader charge": -0.77}], "the parts' distances from each other": [2.68, 2.74, 4.4], "structure": {"elements, in order": "Al16Au16Al32Au17", "positions": [[2.1256, 0.0, 8.003], [8.5024, -6.3768, 8.003], [6.3768, -4.2512, 8.003], [4.2512, -2.1256, 8.003], [6.3768, 0.0, 8.003], [4.2512, 2.1256, 8.003], [6.3768, 4.2512, 8.003], [12.7536, -2.1256, 8.003], [10.628, -4.2512, 8.003], [8.5024, -2.1256, 8.003], [10.628, 0.0, 8.003], [8.5024, 2.1256, 8.003], [10.628, 4.2512, 8.003], [8.5024, 6.3768, 8.003], [14.8792, 0.0, 8.003], [12.7536, 2.1256, 8.003], [2.1256, 2.1256, 6.5], [0.0, 0.0, 9.5061], [6.3768, -2.1256, 6.5], [4.2512, -4.2512, 9.5061], [6.3768, 2.1256, 6.5], [4.2512, 0.0, 9.5061], [6.3768, 6.3768, 6.5], [4.2512, 4.2512, 9.5061], [10.628, -2.1256, 6.5], [8.5024, -4.2512, 9.5061], [10.628, 2.1256, 6.5], [8.5024, 0.0, 9.5061], [2.1256, -2.1256, 6.5], [8.5024, 4.2512, 9.5061], [6.3768, -6.3768, 6.5], [12.7536, 0.0, 9.5061], [8.4739, -6.3927, 10.9978], [2.1256, 0.0048, 11.0394], [2.1254, -2.1506, 15.6273], [8.5398, -6.4165, 13.9513], [4.2575, -2.1107, 10.986], [6.3759, -4.2489, 11.0292], [6.3418, -4.2306, 14.0819], [4.2794, -2.0784, 13.8712], [4.2801, 2.1097, 10.9979], [6.3821, 0.0157, 11.0369], [6.1304, 0.0117, 14.1138], [4.2138, 2.0853, 13.9517], [12.7582, -2.1097, 11.0207], [6.3776, 4.2535, 11.0294], [6.4122, 4.272, 14.0829], [12.802, -2.1428, 14.0317], [8.4975, -2.1097, 11.0207], [10.6279, -4.1685, 10.9582], [10.6277, -4.2305, 13.9522], [8.4535, -2.1423, 14.0319], [8.4871, 2.1167, 11.0247], [10.628, -0.0018, 11.0166], [10.6282, 0.0073, 14.0924], [8.4639, 2.1841, 14.0581], [8.496, 6.3917, 10.986], [10.628, 4.2116, 10.9607], [10.6287, 4.2028, 13.8812], [8.474, 6.4247, 13.8711], [12.7694, 2.1167, 11.0245], [14.8739, 0.0157, 11.0368], [15.126, 0.0121, 14.1135], [12.7929, 2.1831, 14.0576], [2.1259, 2.2085, 12.3631], [0.5583, -0.0588, 15.1769], [6.3879, -2.1149, 12.496], [4.1231, -4.1126, 15.3604], [6.378, 2.1394, 12.5337], [3.6934, -0.0593, 15.1775], [6.3654, 6.3876, 12.4961], [4.2353, 4.2077, 15.3545], [10.6277, -2.1009, 12.5416], [8.5182, -4.2945, 15.3544], [10.6283, 2.0984, 12.5206], [8.3854, 0.0151, 15.2883], [2.1255, -2.1669, 12.4592], [8.6316, 4.3913, 15.3606], [6.3761, -6.3629, 12.5332], [12.8712, 0.0146, 15.2882], [2.1255, 2.2462, 15.6024]]}}}, {"form": 2, "energy, eV": {"r²SCAN": 0.13, "RPBE": 0.06}, "in r²SCAN": {"parts": [{"part": "Au adatom", "height over the top": 0.31, "straight beneath": "Au, 3.3 down", "neighbours": {"Al": "4 at 2.73", "Au": "4 at 2.94, 1 at 3.26"}}], "its vibrations' entropy over form 1's, in k": -1.3}}, {"form": 3, "energy, eV": {"r²SCAN": 0.62, "PBEsol": 0.44, "RPBE": 0.52}, "in r²SCAN": {"parts": [{"part": "Au vacancy", "site's depth under the top": 0.0}, {"part": "Au adatom", "height over the top": 0.26, "straight beneath": "Au, 3.2 down", "neighbours": {"Al": "2 at 2.65, 2 at 2.68", "Au": "1 at 2.87, 1 at 2.91, 1 at 2.94, 1 at 3.19"}}, {"part": "Au adatom", "height over the top": 0.26, "straight beneath": "Au, 3.2 down", "neighbours": {"Al": "2 at 2.65, 2 at 2.68", "Au": "1 at 2.87, 1 at 2.91, 1 at 2.94, 1 at 3.20"}}], "the parts' distances from each other": [3.07, 3.07, 4.38]}}], "hops, with energies likewise": [{"hop": 1, "from form": 2, "to form": 2, "moves": ["Au goes 4.25 Å"], "saddle, eV": {"r²SCAN": 1.18, "PBEsol": 1.35, "RPBE": 0.84}, "r²SCAN Vineyard prefactor from form 1, THz": 0.43}, {"hop": 2, "from form": 2, "to form": 3, "moves": ["Au goes 3.07 Å, from Au's site to off the sites"], "saddle, eV": {"r²SCAN": 1.18, "PBEsol": 1.12, "RPBE": 0.91}, "r²SCAN Vineyard prefactor from form 1, THz": 16.0}], "directions": {"in any direction": {"the hops in one period of r²SCAN's route, each in some orientation and sense": [1], "limiting hop": {"r²SCAN": 1, "PBEsol": 2, "RPBE": 1}, "migration barrier, eV": {"r²SCAN": 1.18, "PBEsol": 1.12, "RPBE": 0.84, "spread": "0.33 eV, or 32% of their mean size"}, "form 1 isn't on this route, whose barrier from its own lowest form is, in eV": {"r²SCAN": 1.04, "PBEsol": 1.23, "RPBE": 0.78}, "each method's limiting saddle over the plain Au adatom on (100), eV": {"r²SCAN": 1.04, "PBEsol": 1.0, "RPBE": 0.78}, "rates": {"r²SCAN unstable mode, i THz": 0.6, "r²SCAN Vineyard prefactor from form 1, in the fixed cell, THz": 0.43, "prefactor in a method with another limiting hop or lowest form, from r²SCAN's vibrations of those, as used, THz": {"PBEsol": 16.0}, "log10 of the passages over one such saddle each way, per second, over the number of defects in the lowest form": {"100 °C": {"r²SCAN": -4.3, "PBEsol": -1.9, "RPBE": 0.2, "spread": 4.5}, "300 °C": {"r²SCAN": 1.3, "PBEsol": 3.4, "RPBE": 4.2, "spread": 2.9}, "400 °C": {"r²SCAN": 2.8, "PBEsol": 4.9, "RPBE": 5.3, "spread": 2.5}}}, "log10 of the defect's own diffusion coefficient at 300 °C, in cm²/s": {"r²SCAN": -12.5, "PBEsol": -11.9, "RPBE": -10.1}, "limiting saddle, in r²SCAN": {"moving atoms": [{"element": "Au", "off the straight line": 1.01, "neighbours": {"Al": "1 at 2.54", "Au": "2 at 2.68"}, "Bader charge": -0.5}], "structure": {"elements, in order": "Al16Au16Al32Au17", "positions": [[2.1256, 0.0, 8.003], [8.5024, -6.3768, 8.003], [6.3768, -4.2512, 8.003], [4.2512, -2.1256, 8.003], [6.3768, 0.0, 8.003], [4.2512, 2.1256, 8.003], [6.3768, 4.2512, 8.003], [12.7536, -2.1256, 8.003], [10.628, -4.2512, 8.003], [8.5024, -2.1256, 8.003], [10.628, 0.0, 8.003], [8.5024, 2.1256, 8.003], [10.628, 4.2512, 8.003], [8.5024, 6.3768, 8.003], [14.8792, 0.0, 8.003], [12.7536, 2.1256, 8.003], [2.1256, 2.1256, 6.5], [0.0, 0.0, 9.5061], [6.3768, -2.1256, 6.5], [4.2512, -4.2512, 9.5061], [6.3768, 2.1256, 6.5], [4.2512, 0.0, 9.5061], [6.3768, 6.3768, 6.5], [4.2512, 4.2512, 9.5061], [10.628, -2.1256, 6.5], [8.5024, -4.2512, 9.5061], [10.628, 2.1256, 6.5], [8.5024, 0.0, 9.5061], [2.1256, -2.1256, 6.5], [8.5024, 4.2512, 9.5061], [6.3768, -6.3768, 6.5], [12.7536, 0.0, 9.5061], [8.5304, -6.3768, 11.0338], [2.1331, 0.0082, 11.0246], [2.1454, -0.0493, 14.0064], [8.5097, -6.3768, 14.0459], [4.2512, -2.1281, 10.9946], [6.3817, -4.2654, 11.0028], [6.3951, -4.2522, 14.0179], [4.2512, -2.2016, 13.9404], [4.2512, 2.1256, 11.0197], [6.3693, 0.0082, 11.0246], [6.357, -0.0493, 14.0065], [4.2512, 2.1257, 14.1386], [12.7536, -2.1231, 10.9946], [6.3693, 4.243, 11.0246], [6.357, 4.3005, 14.0065], [12.7536, -2.0495, 13.9403], [8.5024, -2.1256, 10.9944], [10.6355, -4.2594, 11.0246], [10.6478, -4.2019, 14.0064], [8.5024, -2.1256, 13.9921], [8.4744, 2.1256, 11.0339], [10.6231, 0.0142, 11.0028], [10.6099, 0.0009, 14.018], [8.4952, 2.1256, 14.0459], [8.5024, 6.3768, 10.9944], [10.6231, 4.237, 11.0028], [10.6099, 4.2502, 14.018], [8.5024, 6.3768, 13.9921], [12.7536, 2.1256, 11.01], [14.8841, 0.0142, 11.0027], [14.8975, 0.001, 14.0179], [12.7537, 2.1256, 13.979], [2.1616, 2.1256, 12.583], [0.0206, -0.0171, 15.349], [6.3881, -2.1452, 12.4789], [4.2513, -4.2863, 15.3384], [6.3408, 2.1256, 12.583], [4.2512, -0.2153, 15.3761], [6.3881, 6.3964, 12.4789], [4.2512, 4.4666, 15.3761], [10.6167, -2.106, 12.4788], [8.523, -4.2341, 15.349], [10.6141, 2.1256, 12.5105], [8.4819, -0.0171, 15.349], [2.1143, -2.1452, 12.4789], [8.4819, 4.2683, 15.349], [6.3908, -6.3768, 12.5105], [12.7537, 0.0351, 15.3384], [4.2512, 2.1256, 16.6748]]}}}}, "for reference, copper's adatom on (111), calculated alike": {"migration barrier, eV": {"r²SCAN": 0.05, "PBEsol": 0.05, "RPBE": 0.05}, "activation energy, with its formation, eV": {"r²SCAN": 0.94, "PBEsol": 0.99, "RPBE": 0.75}}, "doubts": ["Some of these results are doubtful; see the notes after them."], "notes_on_the_results": {"doubts": ["In r²SCAN the Al adatom on (100) forms for under 0.15 eV, so in equilibrium this face wouldn't stay as it was cut.", "In r²SCAN the Au adatom on (100) forms for under 0.15 eV, so in equilibrium this face wouldn't stay as it was cut."]}, "run_times": ["r²SCAN relaxation of the crystal, and its stresses in each functional, in the DFT code (3 atoms): 24 s on 16 vCPUs (AMD EPYC).", "r²SCAN relaxation of the clean face in the DFT code (10 atoms): 16 s on 16 vCPUs (Intel Xeon).", "r²SCAN relaxation (80 atoms): 18 s on 16 vCPUs (AMD EPYC 9755).", "r²SCAN single point, with a search for lower electronic states, in the DFT code, 6 runs (80 to 81 atoms): 23 to 24 s each on one H100.", "PBEsol single point, with a search for lower electronic states, in the DFT code (80 atoms): 140 s on 16 vCPUs (AMD EPYC).", "RPBE single point, with a search for lower electronic states, in the DFT code, 3 runs (80 to 81 atoms): 216 to 429 s each on 16 vCPUs (Intel Xeon).", "r²SCAN vibrations in the DFT code (80 atoms): 327 s on 16 vCPUs (Intel Xeon).", "search for forms and paths on a learned potential (81 atoms): 643 s on 16 vCPUs (AMD EPYC).", "r²SCAN single points on proposed structures in the DFT code, 3 runs (81 atoms): 33 to 237 s each on 16 vCPUs (AMD EPYC, Intel Xeon).", "r²SCAN relaxation, 3 runs (81 atoms): 11 to 23 s each on one H100.", "r²SCAN climbing-image elastic band in the DFT code (81 atoms): 855 s on 16 vCPUs (Intel Xeon).", "r²SCAN climbing-image elastic band in the DFT code (81 atoms): 22 s on one H100.", "PBEsol single point, with a search for lower electronic states, in the DFT code, 5 runs (81 atoms): 16 to 23 s each on one H100.", "RPBE single point, with a search for lower electronic states, in the DFT code, 3 runs (81 atoms): 16 to 22 s each on one H100.", "r²SCAN vibrations, for some of the atoms, in the DFT code, 4 runs (81 atoms): 66 to 104 s each on one H100.", "r²SCAN vibrations, for some of the atoms, in the DFT code, 4 runs (81 atoms): 1,451 to 3,518 s each on 16 vCPUs (AMD EPYC, Intel Xeon)."]}